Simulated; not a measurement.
{"fragment": "Mo((CH3)3CN)2(N(CH3)2)2", "formula": "MoC12H30N4", "covered_by": "H*, 16 in the cell, or 9.1 a nm²", "face": "Mo(110)", "about": "Part of a network of reactions for the thermal atomic layer deposition of Mo on itself. The slab was cut from the crystal at rev-vdW-DF2's lattice (a = 3.149 Å), and is 6.7 Å thick, with its lowest 50% of atoms held. In rev-vdW-DF2's tests of this slab with Cl, CO and an adatom, a finer k-mesh than the energies' moved an energy of adsorption by up to 0.03 eV (1.5%), a wider cell (where the site was the same) by 0.02 eV (0.8%), and more held layers by 0.02 eV (0.9%), where the percentages are of those energies' mean size. ", "method": "Plane-wave PAW DFT in our DFT code. rev-vdW-DF2 made the structures and vibrations, from starts that learned potentials proposed, and r²SCAN+rVV10, optB88-vdW and RPBE are single points on those structures. optB88-vdW is close kin to rev-vdW-DF2, so their agreement shows little. RPBE has no dispersion, so it binds large fragments too weakly, to the slab and to each other. A star marks what is adsorbed. Energies are electronic, with no zero-point energy unless they say so. PET-MAD ran with D3 dispersion. The slab is Mo100, with its lowest 50 atoms held, in a cell of 1.75 nm² by 25 Å, with a dipole correction. Its k-mesh is 2×2 shifted for structures and 3×3 for energies, which are extrapolated from a Gaussian smearing of 0.2 eV. Each energy had a search for lower electronic states. rev-vdW-DF2's also tested for a magnet, and the other methods have spin only where it found one. In a bond or a structure the slab's atoms are marked (s) and the layer's (l), and z is from the slab's highest atom under the layer alone. Atoms count as bonded within 1.22 times the sum of their covalent radii plus 0.1 Å, and hollows of different stacking aren't told apart. Wavenumbers are with the slab held still, so by the reduced mass the stretch of a bond to one of its atoms is too low, by up to about half where that atom is much the lighter. The layer is held still too, so the stretch of a heavy atom's bond to one of its light atoms can be several times too low. The layer's copies are spectators, and whatever the equation names is added to them. Every structure has that same count, which stay whole on the slab but are arranged anew, and its energy is taken against the layer alone, as its own search arranged it, which needn't be the lowest way. What is added can squeeze the spectators into the rest of a small cell, which can cost more than on a wide face at this coverage. Only a metal atom that is added, bare or in a complex, may bond to spectators, and not if one of its ligands is their like. Any other bond to one counts as another species, and so as another step. Whether such a layer would form, or last at a process's temperature, isn't tested here.", "the_layer_alone_in_rev-vdW-DF2": {"copies_by_their_bonds": {"H to 3 Mo": 16}}, "known_errors": ["Against 9 binding energies of H, O and small molecules on Ru, Rh and Ir, derived from measurements, the mean absolute error was 0.33 eV (29% of the mean size) in rev-vdW-DF2, 0.49 (43%) in r²SCAN+rVV10, 0.33 (29%) in optB88-vdW and 0.29 (25%) in RPBE. In rev-vdW-DF2, all of them were too strong. RPBE's error is mostly that of NH₃ and two alkanes, which it binds too weakly or not at all. In rev-vdW-DF2, 7 differences between them of over 0.2 eV (0.61 on average) were 25% off, and 100% had the right sign. So rev-vdW-DF2 missed our pass mark (0.2 eV and 25%, with differences under 50% off and 85% right in sign). Trends between faces are barely tested. No measured case had a halogen, a precursor or a large ligand, or was on Mo or a compound.", "In all 26 whole reactions that were checked against tabulated enthalpies (of metal halides, carbonyls and RuO₄), all four methods put the way from the gaseous precursor to the film too far uphill, by a mean 1.6 to 1.9 eV a molecule (47% to 57% of the mean size). Their spread doesn't show this error, and how it's shared among the steps is unknown.", "That check is of clean faces. Among spectators only two values were checked, water's binding among O on Ru and CO's barrier to burning among O on Rh (with 0.44 of a layer, against the measured 0.5), and the mean absolute error was 0.18 eV (20% of the mean size) in rev-vdW-DF2, 0.33 (37%) in r²SCAN+rVV10, 0.18 (21%) in optB88-vdW and 0.27 (30%) in RPBE. These are too few for a pass.", "A lower arrangement may exist. A fragment that is no step's reactant has seldom had such a start.", "Of 161 random states and tops on covered faces, a search twice as long from another seed found one lower by over 0.1 eV for 29 (18%), by 1.12 eV at most, and only a higher one for 25. It found one for 1 of the 2 that had none.", "In 14 random cases with no spin in the narrower cells, VASP's r²SCAN+rVV10 gave the saddles' heights over their two ends within 0.008 eV of this program's on average (1.0% of their mean size), and 0.04 eV at worst."], "search": "The learned potential PET-MAD relaxed 56 starts, and then 32 changes to the lowest. The starts brought the free molecule down onto the layer or into a hole in it, or took its poses from the clean face, so a lower form may lie behind a barrier. Some were set aside, as it broke up (1 start). Another learned potential relaxed the lowest again. DFT relaxed 4 of the proposed structures.", "reaction": "Mo((CH3)3CN)2(N(CH3)2)2(g) → Mo((CH3)3CN)2(N(CH3)2)2*", "its_energy_eV": {"covered": {"rev-vdW-DF2": -4.16, "r²SCAN+rVV10": -4.8, "optB88-vdW": -4.2, "RPBE": 0.19, "range": "4.99 eV, 150% of their mean size (0.64 eV without RPBE)", "signs": "differ, but only by RPBE's"}, "clean": {"rev-vdW-DF2": -4.68, "r²SCAN+rVV10": -5.28, "optB88-vdW": -4.69, "RPBE": -0.43}}, "rise_from_the_clean_face_eV": {"rev-vdW-DF2": 0.52, "r²SCAN+rVV10": 0.48, "optB88-vdW": 0.48, "RPBE": 0.62, "range": "0.14 eV, 27% of their mean size (0.04 eV without RPBE)", "signs": "agree"}, "entrance": "PET-MAD pressed the molecule through the layer onto the slab and lifted it off in several ways, and DFT relaxed only the highest point of the lowest one or two, with the height of its centre held and springs that keep its bonds from stretching far, which can raise it. A point whose layer then moved by over 0.8 Å is passed over, so the easiest way in may be lower. It lay 2.8 Å from the slab, and at -0.58 eV against the free molecule in rev-vdW-DF2. So no clear barrier over the gas was seen, but the potential may hide one further in.", "in_rev-vdW-DF2": {"bonded": "Mo to 4 Mo; N to 1 Mo (×4)", "bonded_on_the_clean_face": "Mo to 4 Mo; N to 1 Mo (×4)", "bonds_to_the_slab_Å": {"Mo1–Mo(s)": [2.66, 2.67, 2.79, 2.81], "N15–Mo(s)": [1.96], "N29–Mo(s)": [1.97], "N34–Mo(s)": [2.22], "N43–Mo(s)": [2.23]}, "own_bonds_Å": {"C2–C6": 1.54, "C6–C7": 1.54, "C6–C11": 1.54, "Mo1–N15": 2.08, "C6–N15": 1.49, "C16–C20": 1.54, "C20–C21": 1.54, "C20–C25": 1.54, "Mo1–N29": 2.08, "C20–N29": 1.49, "Mo1–N34": 2.19, "C30–N34": 1.46, "N34–C35": 1.46, "Mo1–N43": 2.18, "C39–N43": 1.47, "N43–C44": 1.46}, "bader_charge_e": -1.44, "bader_charges_e": {"Mo1": 1.19, "C2": 0.02, "C6": 0.35, "C7": 0.01, "C11": 0.02, "N15": -1.11, "C16": 0.02, "C20": 0.34, "C21": 0.02, "C25": 0.01, "N29": -1.11, "C30": 0.28, "N34": -1.1, "C35": 0.28, "C39": 0.3, "N43": -1.1, "C44": 0.29}, "work_function_eV": {"the_layer_alone": 4.84, "with_it": 3.62}, "wavenumbers_cm-1": "67 76 80 87 100 103 117 129 133 141 171 180 183 189 192 193 201 208 217 226 239 244 254 260 262 274 277 282 292 294 300 334 341 352 357 376 379 406 408 427 438 497 499 510 517 535 536 542 554 763 769 883 884 885 887 900 909 912 924 934 944 992 994 999 1001 1006 1009 1056 1062 1103 1112 1116 1124 1136 1139 1169 1170 1171 1176 1187 1190 1325 1326 1329 1333 1357 1357 1359 1361 1381 1392 1394 1401 1407 1408 1410 1414 1417 1419 1422 1426 1431 1434 1438 1439 1443 1451 1459 1471 1474 1481 2785 2804 2830 2863 2871 2876 2884 2885 2898 2917 2920 2924 2925 2929 2933 2937 2945 2984 2984 2990 2993 2994 2997 2998 3000 3015 3062 3062 3066 3070", "to_the_nearest_spectators_Å": ["H41–H(l) 2.07", "H13–H(l) 2.19", "H18–H(l) 2.19"], "structure_Å": "Mo1 0.00 0.00 2.13; C2 -2.44 3.21 3.61; H3 -3.11 3.52 4.42; H4 -2.84 3.63 2.67; H5 -1.46 3.67 3.80; C6 -2.39 1.67 3.53; C7 -1.63 1.13 4.76; H8 -1.63 0.03 4.76; H9 -2.10 1.46 5.69; H10 -0.59 1.48 4.76; C11 -3.86 1.21 3.60; H12 -3.97 0.13 3.75; H13 -4.39 1.49 2.67; H14 -4.36 1.72 4.43; N15 -1.70 1.19 2.30; C16 3.91 -1.20 3.51; H17 4.06 -0.12 3.57; H18 4.40 -1.58 2.60; H19 4.43 -1.65 4.37; C20 2.43 -1.62 3.53; C21 2.45 -3.16 3.66; H22 1.48 -3.60 3.92; H23 3.17 -3.45 4.44; H24 2.80 -3.62 2.72; C25 1.73 -1.01 4.76; H26 2.23 -1.33 5.69; H27 0.68 -1.33 4.82; H28 1.76 0.09 4.73; N29 1.70 -1.18 2.30; C30 0.71 3.07 2.64; H31 0.60 3.09 3.75; H32 -0.29 3.26 2.22; H33 1.40 3.91 2.38; N34 1.24 1.80 2.17; C35 2.63 1.76 2.61; H36 2.72 1.74 3.72; H37 3.18 2.67 2.28; H38 3.13 0.86 2.23; C39 -0.72 -2.96 2.88; H40 0.25 -3.23 2.45; H41 -1.41 -3.82 2.78; H42 -0.59 -2.78 3.97; N43 -1.27 -1.77 2.22; C44 -2.67 -1.71 2.63; H45 -2.77 -1.57 3.73; H46 -3.18 -0.84 2.16; H47 -3.19 -2.65 2.39; Mo(s) -1.76 1.21 0.34; Mo(s) -0.97 -1.37 0.05; Mo(s) 0.93 1.34 0.02; Mo(s) 1.75 -1.27 0.33; H(l) -1.52 -4.83 0.97; H(l) -4.16 2.91 1.02; H(l) 5.80 -2.19 1.03"}, "run_times": ["a search for a fragment's layers with the learned potential PET-MAD (142 atoms): 2,122 s on 16 vCPUs (AMD EPYC).", "anneals by molecular dynamics, and relaxations with a learned potential, and not DFT (116 atoms): 119 s on one shared H100.", "relaxations with a learned potential, and not DFT, 2 runs (116 to 163 atoms): 2 to 3 s each on one shared H100.", "rev-vdW-DF2 relaxation of a slab in our DFT code, 8 runs (116 to 163 atoms): 77 to 585 s each on 16 vCPUs (AMD EPYC).", "rev-vdW-DF2 single point on a slab in our DFT code, with a search for lower electronic states, 3 runs (116 atoms): 43 to 385 s each on 16 vCPUs (AMD EPYC).", "a search for a fragment's poses with the learned potential PET-MAD (147 atoms): 1,526 s on 16 vCPUs (AMD EPYC).", "a search for a fragment's poses among spectators with the learned potential PET-MAD, 2 runs (163 atoms): 1,303 to 1,342 s each on 16 vCPUs (AMD EPYC, Intel Xeon).", "a run of our DFT code that needed more memory, 4 runs (116 to 163 atoms): 187 to 374 s each on 16 vCPUs (AMD EPYC).", "rev-vdW-DF2 single point on a slab in our DFT code, with a search for lower electronic states, 4 runs (116 to 163 atoms): 253 to 378 s each on 32 vCPUs (AMD EPYC).", "r²SCAN+rVV10 single point on a slab in our DFT code, with a search for lower electronic states, 4 runs (116 to 163 atoms): 295 to 413 s each on 16 vCPUs (AMD EPYC).", "optB88-vdW single point on a slab in our DFT code, with a search for lower electronic states, 4 runs (116 to 163 atoms): 85 to 154 s each on 16 vCPUs (AMD EPYC).", "RPBE single point on a slab in our DFT code, with a search for lower electronic states, 4 runs (116 to 163 atoms): 61 to 112 s each on 16 vCPUs (AMD EPYC).", "rev-vdW-DF2 force constants of an adsorbate by finite differences in our DFT code, 8 runs (163 atoms): 1,092 to 1,940 s each on 16 vCPUs (AMD EPYC).", "rev-vdW-DF2 relaxation with a molecule's height held in our DFT code, with the learned potential PET-MAD choosing the steps, 2 runs (163 atoms): 795 to 829 s each on 16 vCPUs (AMD EPYC)."]}